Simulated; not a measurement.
{"film": "amorphous In–La oxide (In:La = 5:1)", "defect": "one added H", "series": "Added H atoms in amorphous In–La oxide (In:La = 5:1), from site to site", "method": "Plane-wave PAW DFT in our DFT code, at the one k-point (¼, ¼, ¼) and at the film's own fixed lattice. r²SCAN found the structures, with the middle of a smooth cutoff at 330 eV in the searches and then at 540 eV. HSE06, DD-PBE0 and HISS are single points at those structures, at 510 eV. DD-PBE0 has 1/ε∞ = 0.245 of exact exchange, by the film's calculated ε∞, and HISS is a double range-separated hybrid. An even number of electrons was relaxed without spin, and then tested for a lower magnetic state in r²SCAN, but in the hybrids only at saddles with a narrow gap. \"HSE06, relaxed\" is no single point, but has each structure converged again in HSE06. At each charge DFT relaxed starting structures about the site, and for a full shell that stayed there a learned potential proposed more. The lowest form at the site was taken, which needn't be the lowest in the cell. Where hops were searched, it then settled, step by step, into any lower minimum that it reaches with its electrons kept, either over less than 0.2 eV or, if that minimum is no hop away, by a way no higher than its lowest hop. Values are for the settled form unless they say otherwise. H was searched throughout one sphere, of radius 3.5 Å about an O, so its forms lie at different places. At +1 it's a hydroxyl. At −1 it was searched as H⁻ on metal, and separately as a hydroxyl beside two electrons that metals trap within 4.2 Å of the H, and a level takes the lower of those in each method unless it says otherwise. That second search mostly began by drawing two metals together as the O between them made way, or by making room for a lone pair on any Sn, Sb or Ge. It had no learned potential, hops or settling, so how fast its form arises is unknown, and charge 0 wasn't started from it. A formation energy has the Fermi level at the conduction edge, counts O from ½O₂ and H from ½H₂ at rest, and has Kumagai and Oba's correction for a charge's images. A level (q/q′) is the Fermi level at which those charges tie. Levels are counted from the same method's conduction edge in the perfect cell, with its atoms at rest, so a negative one is in the gap and a positive one in the band. That edge is at Γ, from a 2×2×2 mesh. Electrons that spread over more than a quarter of the atoms are the band's, and give no value. Atoms' shares and charges, lengths and harmonic wavenumbers are r²SCAN's. A free energy adds the ideal gas and three modes for each atom that comes or goes, and no other change in the film's vibrations or edges. To see whether the glass itself had relaxed, each full shell's form was undone, with any missing O put back in the best of up to 25 holes. A form one hop away wasn't, and may include such a gain. It's the end of one of the lowest few hops, and others may end lower. A metal counts as bonded to O and to H within 2.65 and 2.45 Å for In and 3.2 and 2.9 Å for La. A bond to O is broken or made if it passes that by 0.15 Å on both sides. Coordinates are in Å from the O, the vacant site, the H or the middle of two H.", "film's_making": "The film is modelled by 6 cubic and periodic cells of 150 atoms, with no surface and no hydrogen of their own. They're fully oxidised (In at +3, La at +3), so no cation dopes them, and they have no carriers. A learned potential cooled each from a melt, at 30 K/ps from 1,900 to 700 K, at no pressure. Its cations began mixed at random, and cells so small can't show whether they would separate. r²SCAN relaxed the cells to zero pressure, though a cube keeps a shear stress, mostly of 1 to 2 GPa, and aged them: it put a vacancy (neutral, and +2) or a proton at each O, or a hydride beside each metal atom, relaxed, undid that and relaxed again, and kept forms that were over 0.04 eV lower with no O–O or metal–metal bond. A wider search can still find lower ones. A sputtered or ALD film isn't made so, and its structure may differ.", "known_errors": "A random sample of defects was repeated, across some tens of amorphous oxides of In or Sn with various other cations. At the same structures, 34 r²SCAN levels differed in VASP by 0.03 eV, and 70 formation energies by 0.05 (root mean squares; 2 and 4% of the gap). From each method's conduction edge, 136 levels lay on average 0.53 eV higher in r²SCAN than in the RPA with G₀W₀'s edge, and 0.38 higher in HSE06 (20 and 14% of G₀W₀'s gap). DD-PBE0's and HISS's differed from the RPA's by 2 and 4% of it (root mean squares), though their gaps are 19 and 23% wider. None of those was a one-electron level, or that of a hydroxyl's own search. At 16 sites in ten oxides with other cations than In, Ga and Zn, about 50% more starts were added to r²SCAN's search for a hydroxyl at −1. Fourteen kept their energy within 0.05 eV. One came out 0.09 eV higher, and one 0.74 lower, which lowers its level by about a third of r²SCAN's gap. The following tests are of the same methods in amorphous In–Ga–Zn oxides. At 34 sites r²SCAN's search was repeated with twice the effort and another seed. Of their 60 forms, 49 kept their energy within 0.05 eV. Seven came out lower, by up to 0.4 eV (about 30% of r²SCAN's gap), and four higher, by up to 0.75. Forms in five compositions were relaxed again in cells eight times as large, in r²SCAN at the lower cutoff and with no new search. Some bare vacancies then gave their electrons to the band, and fell by 0.4 to 1.5 eV (30% of r²SCAN's gap or more), so the small cell can hold forms that a film wouldn't. They were all three neutral ones whose filled level lay within 0.3 eV of the conduction edge, three of 13 from there to 0.7, and seven of nine at +1 within 0.6, but none of 13 deeper forms. With electrons kept at the defect, 39 levels moved by 0.05 eV (root mean square; 4% of that gap), and 81 formation energies by 0.06, but 20 others, in which more than five atoms move over 0.5 Å, by 0.18 (15%). Those tests were made before the hydroxyl was searched at −1. With about twice the starts its energy stayed within 0.05 eV at 17 of 24 sites, fell at six, by up to 0.3 eV (about 25% of r²SCAN's gap), and rose at one, by 0.4. A site then also starts from the whole cell's other minima, which lowered about one in eight, by a median of 0.3 eV and up to 1.2. Others may be missed by as much. In cells eight times as large, 20 forms with two electrons trapped beside one H were relaxed again too. Five of the nine whose filled level lay over r²SCAN's conduction edge or within 0.3 eV of it gave them to the band, but none of 11 deeper ones. With their electrons kept, their levels moved by 0.05 eV (root mean square; 3% of r²SCAN's gap). With the hydroxyl, 13 r²SCAN levels differed in VASP by 0.02 eV (2% of the gap), and 11 lay on average 0.57 eV over the RPA's, HSE06's 0.36 over, DD-PBE0's 0.04 under and HISS's 0.06 over (19, 12, 1 and 2% of G₀W₀'s gap). The correction for images puts its whole charge at the H, which by a model of two point charges lowers its level by about 0.02 eV.", "lab_check": "Nothing that this method gives for defects in this film has been checked against measurements. Against six measured amorphous oxides with Sn or Mg, HSE06's gaps were on average 31% too narrow, and HISS's and DD-PBE0's 12 and 15% off (root mean squares). What follows is of the same method in oxides of In, Ga and Zn alone. We found no measured thermodynamic level or formation energy of this defect in an amorphous film, so those and their trends with composition are unchecked. r²SCAN and HSE06 make H a shallow donor in crystalline ZnO, In₂O₃ and β-Ga₂O₃, as H or muonium is observed to be, while DD-PBE0 and HISS put its (+1/−1) level 0.3 eV under β-Ga₂O₃'s conduction edge. In dense amorphous InGaZnO₄ each method makes the lowest H⁺ stabler than the lowest H⁻ up to the conduction edge, in all eight cells, and in HSE06 no neutral atom was stable at any of 58 sites, as measured carriers and muons imply. A hydroxyl beside two trapped electrons, which was searched after that check, is stabler than the cell's lowest H⁺ at the edge in one of them in DD-PBE0 and HISS, and in none in r²SCAN or HSE06. With no bar set, H⁻'s filled level there (at the 50 or so sites where it stood out from the valence band) was on average 27% shallower in HSE06 than a measured state that grows with H but may be OH's, and 3 to 6% deeper in HISS and DD-PBE0. Five of hydrogen's harmonic wavenumbers in crystalline ZnO and In₂O₃ were 5.3% from measured ones in r²SCAN (root mean square, with the stretches' anharmonicity taken out), which just misses our bar of 5%. HSE06's gap of amorphous InGaZnO₄ is 21% under measured ones, and DD-PBE0's and HISS's are 8 to 9% over.", "cell": {"atoms": "In50 La10 O90", "side_Å": 12.75, "film's_density_g/cm³": 6.82}, "site": "cell 3, site 83, an O that was chosen at random, apart from its cell's others", "cell's_gap_eV": {"r²SCAN": 1.56, "HSE06": 2.43, "DD-PBE0": 3.08, "HISS": 3.25, "HSE06, relaxed": 2.51}, "calculated_static_permittivity_in_the_correction": 17.0, "charges": [{"charge": "+1", "starting_structures": "59, of which 12 went to another place or bonding", "hydrogen_is": "a hydroxyl", "hydrogen": [{"nearest_O_Å": 1.002, "next_O_Å": 1.64, "between_those_O_Å": 2.63, "nearest_O's_metals": "In at 2.15 Å (5 O), In at 2.34 Å (6 O), La at 2.80 Å (8 O), La at 2.94 Å (7 O)", "Bader_charge_e": 0.61}], "from_the_chosen_site_Å": 3.12, "film's_change": {"furthest_move": "In by 0.69 Å", "move_over_0.5_Å": "1 In and 1 O", "bonds_broken": "1 In–O", "bonds_made": "2 In–O"}, "atoms_within_3.5_Å_xyz": "H 0.00 0.00 0.00; O -0.02 -0.28 0.96; O -0.32 0.43 -1.55; In -1.69 1.04 1.30; In 1.81 -1.68 0.61; O 1.27 2.33 0.41; O -2.89 -0.41 -0.02; O 1.69 -1.92 -1.56; In -2.15 -0.63 -2.04; O 0.20 -3.03 0.50; In 1.07 -0.36 -2.86; O -1.81 2.50 -0.14; In -0.49 2.45 -2.00; O 3.20 -0.11 0.21; La 1.69 1.29 2.54; La -1.93 -2.51 1.13; O -1.65 -2.58 -1.57", "H's_wavenumbers_cm⁻¹": [2991, 1307, 900], "formation_energy_eV": {"r²SCAN": -1.13, "HSE06": -1.07, "DD-PBE0": -0.77, "HISS": -0.84, "HSE06, relaxed": -1.03}, "of_which_the_images'_correction_in_r²SCAN_eV": 0.08}, {"charge": "0", "searched_without": "any start from the hydroxyl beside trapped electrons, which with one electron may be a form too, and the lowest", "starting_structures": "2, of which 1 trapped their charge elsewhere in the film and 1 gave electrons to the conduction band", "no_form": "r²SCAN found none here, and the hybrids weren't tried."}, {"charge": "−1", "searched_as": "H⁻ on metal", "starting_structures": "45, of which 12 went to another place or bonding and 9 gave electrons to the conduction band", "hydrogen_is": "H on metal", "hydrogen": [{"nearest_O_Å": 2.64, "its_metals": "In at 1.78 Å (4 O), In at 2.11 Å (4 O)", "Bader_charge_e": -0.44}], "from_the_chosen_site_Å": 3.0, "film's_change": {"furthest_move": "O by 1.86 Å", "move_over_0.5_Å": "6 O and 2 In", "bonds_broken": "6 In–O", "bonds_made": "7 In–O and 1 La–O"}, "atoms_within_3.5_Å_xyz": "H 0.00 0.00 0.00; In -1.77 0.07 -0.17; In 1.66 0.67 -1.10; O 2.53 -0.74 0.16; O 0.13 0.73 -2.56; In 1.19 -2.50 -0.03; O 0.86 -1.80 2.02; O -2.10 1.03 1.74; O 1.86 2.32 0.14; O -1.98 -1.32 -1.88; O -2.45 -1.55 1.03; O 0.91 0.93 2.99; O 1.39 -2.22 -2.12; In 2.48 -0.36 2.30; La -1.16 -1.25 2.98; In -0.32 -1.39 -3.15", "H's_wavenumbers_cm⁻¹": [1639, 779, 446], "formation_energy_eV": {"r²SCAN": 1.32, "HSE06": 1.24, "DD-PBE0": 0.93, "HISS": 0.9, "HSE06, relaxed": 1.21}, "of_which_the_images'_correction_in_r²SCAN_eV": 0.05, "a_lower_form_one_hop_away": {"hop": "from H on metal to a hydroxyl", "barrier_in_r²SCAN_eV": 0.98, "formation_energy_eV": {"r²SCAN": 0.39, "HSE06": 0.18, "DD-PBE0": -0.11, "HISS": 0.02, "HSE06, relaxed": 0.17}}}, {"charge": "−1", "searched_as": "a hydroxyl beside two trapped electrons", "starting_structures": "85, of which 45 gave electrons to the conduction band, 14 went to another place or bonding and 9 trapped their charge elsewhere in the film", "hydrogen_is": "a hydroxyl", "hydrogen": [{"nearest_O_Å": 0.978, "next_O_Å": 1.83, "between_those_O_Å": 2.78, "nearest_O's_metals": "In at 2.14 Å (6 O), La at 2.51 Å (8 O), La at 2.83 Å (7 O)", "Bader_charge_e": 0.58}], "trapped_electrons": {"of_the_highest_filled_level": "In with 3 O has 25% (and gains 0.91 e), In with 5 O has 6% (and gains 0.16 e)", "closest_of_those_metals": "In–In at 2.90 Å, against 3.32 in the perfect film"}, "from_the_chosen_site_Å": 3.39, "film's_change": {"furthest_move": "O by 2.01 Å", "move_over_0.5_Å": "5 O and 1 In", "bonds_broken": "5 In–O and 1 La–O", "bonds_made": "4 In–O and 2 La–O"}, "atoms_within_3.5_Å_xyz": "H 0.00 0.00 0.00; O 0.22 0.07 -0.95; O -0.08 -0.57 1.74; O -1.43 1.97 0.56; In 1.29 -1.95 0.99; In -0.81 -1.37 -2.15; La -2.40 -0.22 1.32; O 2.53 0.07 1.26; O 0.36 -2.72 -0.79; La -0.24 2.47 -1.54; In 1.17 1.00 2.59; O -2.32 -1.82 -0.72; La 3.03 -0.18 -1.15; O 2.05 1.68 -2.04", "H's_wavenumbers_cm⁻¹": [3420, 970, 868], "trapped_electrons'_Kohn–Sham_level_eV": {"r²SCAN": -0.7, "HSE06": -1.23, "DD-PBE0": -1.86, "HISS": -1.73, "HSE06, relaxed": -1.27}, "formation_energy_eV": {"r²SCAN": 0.69, "HSE06": 0.56, "DD-PBE0": 0.26, "HISS": 0.35, "HSE06, relaxed": 0.52}, "of_which_the_images'_correction_in_r²SCAN_eV": 0.05, "relaxed_at_+1,_in_r²SCAN_at_the_lower_cutoff": {"over_the_form_given_at_+1_eV": 1.76, "film's_furthest_atom_from_its_first_place_Å": 1.75}}], "level_(+1/−1)_from_the_conduction_edge_eV": {"r²SCAN": 0.91, "HSE06": 0.81, "DD-PBE0": 0.52, "HISS": 0.6, "HSE06, relaxed": 0.77}, "that_level_with_each_form_at_−1_eV": {"searched as H⁻ on metal": {"r²SCAN": 1.23, "HSE06": 1.15, "DD-PBE0": 0.85, "HISS": 0.87, "HSE06, relaxed": 1.12}, "searched as a hydroxyl beside two trapped electrons": {"r²SCAN": 0.91, "HSE06": 0.81, "DD-PBE0": 0.52, "HISS": 0.6, "HSE06, relaxed": 0.77}}, "that_level_with_the_lower_forms_one_hop_away_eV": {"r²SCAN": 0.76, "HSE06": 0.63, "DD-PBE0": 0.33, "HISS": 0.43, "HSE06, relaxed": 0.6}, "stable_charge_at_the_conduction_edge,_before_any_hop": {"r²SCAN": "+1", "HSE06": "+1", "DD-PBE0": "+1", "HISS": "+1", "HSE06, relaxed": "+1"}, "those_methods_agree_on_it": true, "notes": ["In the first form at −1, the film doesn't go back once the defect is undone, but in r²SCAN stays 1.29 eV over where it began."], "note_on_the_runs": "A run of rough relaxations has up to four, with the time of all and the steps of the longest.", "run_times": ["rough r²SCAN relaxations of a search, in our DFT code, 57 runs (150 to 151 atoms): 92 to 1,588 s each on 4 vCPUs (AMD EPYC, AMD EPYC 9755, Intel Xeon).", "relaxations with a learned potential, and not DFT, 2 runs (151 atoms): 7 to 8 s each on one shared H100.", "r²SCAN relaxation and single point, in our DFT code, 7 runs (150 to 151 atoms): 143 to 452 s each on 8 vCPUs (AMD EPYC, Intel Xeon).", "single points in HSE06, DD-PBE0, HISS, with the search for lower states, in our DFT code, 3 runs (151 atoms): 669 to 1,088 s each on 16 vCPUs (AMD EPYC, AMD EPYC 9755).", "HSE06 relaxation and single point, in our DFT code, 3 runs (151 atoms): 364 to 885 s each on 16 vCPUs (AMD EPYC, AMD EPYC 9755, Intel Xeon).", "r²SCAN force constants by finite differences, in our DFT code, 3 runs (151 atoms): 309 to 719 s each on 8 vCPUs (Intel Xeon).", "the molecule H₂ in each method, in our DFT code (2 atoms): 108 s on 8 vCPUs (AMD EPYC 9755).", "single points in HSE06, DD-PBE0, HISS, with the search for lower states, in our DFT code (150 atoms): 40 s on one H100.", "HSE06 relaxation and single point, in our DFT code (150 atoms): 25 s on one H100.", "single points in r²SCAN, HSE06, DD-PBE0, HISS, with the search for lower states, in our DFT code (150 atoms): 114 s on one H100.", "single points in HSE06, with the search for lower states, in our DFT code (150 atoms): 35 s on one H100."]}